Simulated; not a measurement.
{"formula": "Sr2Zr3O8", "space_group": "C2/m", "property": "point defect", "of": {"defect": "interstitial Sr"}, "method": {"name": "r²SCAN supercell at one k-point, searched from several starting structures in PBEsol, relaxed in VASP, given its energies by single points in our DFT code, corrected for its size, and set against HSE06's band edges", "program": "VASP 6.6.1 for the supercells' structures, with our DFT code for their energies, our DFT code for the band edges and the permittivity, and pydefect 0.10.1 for the correction", "known_error": "This sort of defect wasn't checked systematically, but donors' levels deeper than 0.1 eV were 0.4 eV from measured ones on average, and anion vacancies' 0.6 eV; formation energies were 0.5 eV off for Schottky and Frenkel pairs, nearly all in halides, and a like calculation of neutral oxygen vacancies was 0.8 eV off. All those tests but the oxygen vacancies' had VASP's energies for the supercells, and not our DFT code's. The cells weren't relaxed again in our DFT code, which would usually change the energies only slightly. A capture's relaxation and emission peak are more sensitive to that."}, "notes": ["Charges from +2 to 0 were calculated, in a supercell of 65 atoms whose images lie 10.0 Å apart. There, at one mean-value k-point, away from Γ, VASP relaxed seven defect structures with PBEsol, and then, with r²SCAN, the best at each charge that the defect held. A relaxation stops, often at its first step in the second functional, once it is predicted to gain under 4 meV more in the first or 8 meV in the second, and that gain is counted. One that runs out of steps may have up to 50 meV left. The size correction (after Kumagai and Oba) uses a static permittivity of 9.8 to 19.8 by axis.", "Only its likeliest places were calculated, so a lower one may have been missed. Only the nearest neighbours are listed, so longer bonds may be left out. HSE06 often makes so wide a gap too narrow, by a few tenths of an eV or, in the widest, by over 2 eV, so levels may lie further from one edge or both than is given, and one just inside the true gap may be missed. The edges' error also passes into the formation energies of charged states, and of those with a shallow or localised carrier.", "The remaining notes are on the crystal's structure and ground state.", "The gap in r²SCAN is typically 20 to 30% too narrow, by our tests."], "caution": "Some of these results are doubtful; see the notes after them.", "structure": {"cell": {"a": 11.857, "b": 6.581, "c": 5.492, "beta": 110.93}, "sites": [["Sr", "4i", 0.2801, 0, 0.842], ["Zr", "2a", 0, 0, 0], ["Zr", "4h", 0, 0.2631, 0.5], ["O", "4i", 0.0966, 0, 0.4079], ["O", "4i", 0.3972, 0, 0.5465], ["O", "8j", 0.1037, 0.2163, 0.8916]], "relaxed_in": "r²SCAN", "starting_structure": "a guess, made by putting other elements into a structure that a learned potential had relaxed, and scaling its cell"}, "values": {"host_band_gap_eV": 5.5, "stable_charges": [2, 1, 0], "further_charges_may_be_stable": true, "transition_levels": [{"charges": "+2/+1", "above_valence_band_eV": 4.51, "below_conduction_band_eV": 0.99, "kind": "electron localised at the defect"}, {"charges": "+1/0", "above_valence_band_eV": null, "below_conduction_band_eV": null}], "formation_energy_with_fermi_level_at_valence_band_top_eV": {"+2": -6.24, "+1": -1.73, "0": null}, "formation_energy_with_fermi_level_in_mid_gap_eV": -0.74, "growth_for_these_energies": {"favours_the_defect": "most", "chemical_potentials_from_elements_at_0_K_eV": {"Sr": -1.27}, "in_equilibrium_with": ["the phases into which the crystal would decompose, in its place", "solid SrZrO₃ from the Materials Project", "solid Sr₂Zr₇O₁₆ from the Materials Project", "solid ZrO (structure by analogy)"]}, "opposite_growth": {"chemical_potentials_from_elements_at_0_K_eV": {"Sr": -5.61}, "in_equilibrium_with": ["the phases into which the crystal would decompose, in its place", "O₂ gas at 1000 K and 1 bar", "solid SrZrO₃ from the Materials Project", "solid Sr₂Zr₇O₁₆ from the Materials Project"], "adds_to_formation_energy_eV": 4.34}, "unpaired_electrons": {"+2": 0, "+1": 1}, "capture_of_a_carrier": {"charge_before": 1, "captures": "hole", "zero_phonon_line_eV": 4.51, "relaxation_energy_eV": 1.01, "mean_phonon_energy_meV": 63, "huang_rhys_factor": 16.2, "classical_barrier_to_nonradiative_capture_eV": 3.03, "emission_peak_if_radiative_eV": 3.5, "emission_width_at_300_K_eV": 0.65}}, "ground_state": {"method": "r²SCAN", "program": "our DFT code", "energy_above_hull_meV_per_atom": 62, "magnetic_order": "none"}, "notes_on_the_results": {"notes": ["Aligned by the mean electrostatic potential, HSE06's valence-band top lies 0.73 eV below r²SCAN's, and its conduction-band bottom 0.35 eV above r²SCAN's, whose gap is 4.42 eV with the supercell's settings. Unless it is said below, a deep level stays put while those edges move, so its depth changes by that edge's shift.", "The formation energies and levels are from single points in our DFT code with r²SCAN, at the same k-point, on the structures that VASP relaxed: the perfect cell's and the defect's at a charge of +2, and also as the trapped electron distorts it. The elements' energies are our DFT code's too, as the chemical potentials are. The structures, the spins, the orbitals that decide which states count, the band masses and the relaxation that follows a capture are VASP's. So are r²SCAN's own gap and band edges above, and the energy by which the perfect crystal traps a carrier, which therefore compares only roughly with the energies here.", "At the level (+2/+1) the electron is localised on a pair of Zr that were 3.25 Å apart. Its energy is taken from the orbital that it fills, in the distorted cell with that orbital empty, since r²SCAN would spread it out, and moves with the conduction-band bottom from r²SCAN to HSE06. The level (+1/0) isn't given: a further electron may well be held like the one before it, but this method can't show how deeply. It isn't known whether the defect can turn negative.", "At a charge of +2, it has 6 O at 2.36 to 2.64 Å, and one Sr atom has moved 1.7 Å away from it. At a charge of +1 the defect has the localised electron. It is shared by two Zr, which close from 3.25 to 3.08 Å and hold 42% and 30% of its orbital.", "These energies put the crystal 62 meV per atom above its competing phases of other formulas, so it is taken as level with them, which narrows the chemical potentials' range or fixes them. From its element at 0 K, whatever else that would form, it costs 1.27 eV less.", "At a charge of +1 the defect can capture a hole from the valence-band top, which frees 4.51 eV. The atoms then move, by 1.9 amu^½ Å in mass-weighted distance, and give 1.01 eV to phonons, so the emission peaks at 3.50 eV. Of that relaxation, 0.42 eV is the correction for the cell's size, mostly for the ions' polarisation beyond it. The motion and its forces are only those within the cell. By the forces that set off that motion, the phonons' mean energy is 63 meV, and so the Huang–Rhys factor is 16. That makes the band 0.59 eV wide at half its height in the cold, and 0.65 eV at 300 K. The two states' parabolas cross 3.0 eV up, which is the classical barrier to capture without light. Any error in HSE06's gap passes into these energies. Stiff modes rule the phonons' mean energy, so the Huang–Rhys factor is a lower bound. The hole is taken from its band's edge, though by this method it first traps itself in this crystal, by 0.77 eV, which would lower the zero-phonon line by as much. In our tests in GaN, this method's emission peaks were 0.15 to 0.9 eV too low.", "By this method an electron also traps itself in the perfect crystal, by 0.35 eV, so no more than the rest of its depth binds it to the defect.", "These numbers aren't settled, and are only for information. With the Fermi level at the valence-band top, the formation energy came out at 3.70 eV or less at a charge of 0. A bound isn't a run's energy, but that of the next charge with a weakly bound carrier added.", "O₂ is taken as no richer than at 1000 K and 1 bar, and all else is at 0 K. With the Fermi level less than 3.12 eV above the valence-band top its energy is below zero, so it would form until it had pushed the Fermi level back. No growth is in equilibrium with so unstable a crystal. Its own atoms' chemical potentials are on average 0.06 eV higher than those that are used, and one element's may be many times that, which would shift the formation energies, but not the levels."]}, "run_times": {"this_property": ["Our DFT code, r²SCAN single point (13 atoms, 48 k-points): 6 s on 4 vCPUs (AMD EPYC).", "Our DFT code, HSE06 single point with band energies (13 atoms, 30 k-points, bands at 6 k-points): 82 s on 16 vCPUs (AMD EPYC).", "Our DFT code, r²SCAN single point with band energies (13 atoms, 100 k-points, bands at 4 k-points): 10 s on 4 vCPUs (AMD EPYC).", "Our DFT code, r²SCAN DFPT Γ-point phonons, permittivity and Born charges with their ground state (13 atoms, 48 k-points, further k-points of its own for the field's response): 20 s on 16 vCPUs (AMD EPYC).", "pydefect, finite-size charge corrections, 15 runs: 2 to 4 s each on 4 vCPUs (AMD EPYC), summing to 41 s.", "Our DFT code, r²SCAN single point, 3 runs (1 k-point): from 10 s (65 atoms) to 51 s (66 atoms, charged cell) on 4 vCPUs (Intel Xeon), summing to 91 s.", "Our DFT code, r²SCAN single point with band energies (13 atoms, 100 k-points, bands at 15 k-points): 19 s on 4 vCPUs (Intel Xeon).", "Its runs, timed or not, include those on the perfect crystal, and any on an element, but not those behind its hull of competing phases."]}}